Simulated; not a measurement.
{"material": "NiGe on diamond(111)", "family": "contacts to diamond", "design": {"semiconductor": "diamond", "face": "(111)", "contact": "NiGe", "termination": null}, "name": "NiGe on diamond(111)", "semiconductor": "diamond", "semiconductor_face": "(111)", "contact": "NiGe", "contact_structure": "MnP type", "contact_space_group": "Pnma", "spin": "none, so any magnetic order is left out", "terminating_element": null, "segregated_element": null, "method": "Periodic cells of alternating semiconductor and contact, each with two interfaces and its own orientation of the contact, which takes the strain. The learned potential PET-MAD chose each cell's endings and arrangement. Our DFT code then relaxed all but the semiconductor's middle in r²SCAN (PAW, 480 eV). A barrier joins r²SCAN's Fermi level to the bulk's HSE06 band edges through the electrostatic potential in that middle, with spin–orbit coupling in the valence edge. It and the interface energy are means of the cell's two interfaces. The interface energy is against the bulk semiconductor and the strained contact, whose strain energy is the learned potential's, at the chemical potentials given, which are in the middle of any range that is left free, and against the pure element for any added atoms. That with no reservoir has each cell at the potentials that favour it least, of those that the two crystals allow. A relaxation has settled once its forces are under 0.12 eV/Å and the next step promises under 0.03 eV, or once they are under 0.35 eV/Å and two steps have gained under 0.03 eV.", "check_against_measurements": {"summary": "This method failed its comparison with measurements on such contacts. Against published hole barriers of 38 contacts on bare or terminated diamond, it was 0.62 eV off (root mean square), and 0.31 eV too high on average. The difference between two contacts or terminations was 0.66 eV off, which ties with the 0.67 eV of predicting none. Compounds and interface energies are unchecked. That comparison came before terminated faces were made to keep their order, and a rerun of most of those cases was no better. The calculated gap is 5.30 eV, against a measured 5.47 (as quoted by Baumann and Nemanich, Journal of Applied Physics 83, 2072, 1998). So these values are this method's, and aren't known to be a real contact's.", "properties": {}}, "notes": ["with one cell, the barrier is that of the arrangement found, and another search could give a different one", "every interface is clean and at 0 K; the search lets the outer 3 to 4 Å of each crystal mix, which for a reactive metal can take up most or all of the contact, as that may be only 11 Å thick", "the search is short and can miss the lowest arrangement, and the barriers have no image lowering or band bending", "the k-mesh is shifted to leave out the zone's centre, so states at a band's very edge aren't sampled; a negative barrier means that the Fermi level lies in the band, and its size is rough", "VASP supplied the band edges' small steps from the k-mesh to the true extrema, and the spin–orbit shift"], "electron_barrier_eV": 4.33, "hole_barrier_eV": 0.96, "hse06_band_gap_eV": 5.3, "interface_energy_J_per_m2": 3.68, "interface_energy_with_no_reservoir_J_per_m2": 3.79, "values_are": "means over the cells", "cells_without_a_result": 0, "barrier_standard_error_eV": 0.2, "barrier_standard_error_is": "from the difference between a cell's two interfaces", "chemical_potentials_against_the_elements_eV": {"C": 0.0, "Ni": -0.26, "Ge": -0.26}, "cells": [{"contact_face": "(100)", "contact_strains_percent": [-0.6, -3.5], "area_angstrom2": 38.4, "formula": "C126Ge24Ni26", "electron_barrier_eV": 4.33, "hole_barrier_eV": 0.96, "interface_energy_J_per_m2": 3.68, "rough_electron_barriers_at_the_semiconductors_upper_and_lower_faces_from_the_field_in_its_middle_eV": [4.14, 4.53], "k_mesh": [6, 6, 1], "largest_force_eV_per_angstrom": 0.173, "relaxation_settled": true, "thickest_mixed_layer_angstrom": 0.0, "contact_atoms": 50, "contact_atoms_over_3.6_angstrom_from_the_semiconductors": 36, "structure_from_the_learned_potential": {"lattice_angstrom": [[-1.259, 6.541, 0.0], [-5.035, -4.361, 0.0], [0.125, -1.15, 35.93]], "species": ["Ni", "Ni", "Ni", "Ni", "Ni", "Ni", "Ge", "Ge", "Ge", "Ni", "Ge", "C", "C", "C", "C", "C", "C", "C", "C", "C", "C", "C", "C", "C", "C", "C", "C", "C", "C", "C", "C", "C", "C", "C", "C", "C", "C", "C", "C", "C", "C", "C", "C", "C", "C", "C", "C", "C", "C", "C", "C", "C", "C", "C", "C", "C", "C", "C", "C", "C", "C", "C", "C", "C", "C", "C", "C", "C", "C", "C", "C", "C", "C", "C", "C", "C", "C", "C", "C", "C", "C", "C", "C", "C", "C", "C", "C", "C", "C", "C", "C", "C", "C", "C", "C", "C", "C", "C", "C", "C", "C", "C", "C", "C", "C", "C", "C", "C", "C", "C", "C", "C", "C", "C", "C", "C", "C", "C", "C", "C", "C", "C", "C", "C", "C", "C", "C", "C", "C", "C", "C", "C", "C", "C", "C", "C", "C", "Ni", "Ni", "Ni", "Ge", "Ge", "Ge", "Ge", "Ni", "Ni", "Ni", "Ni", "Ge", "Ge", "Ge", "Ge", "Ni", "Ni", "Ni", "Ni", "Ge", "Ge", "Ge", "Ge", "Ni", "Ni", "Ni", "Ni", "Ge", "Ge", "Ge", "Ge", "Ni", "Ni", "Ni", "Ni", "Ge", "Ge", "Ge", "Ge"], "cartesian_positions_angstrom": [[-3.217, 1.892, -12.562], [-5.839, 2.264, -12.568], [-2.87, 4.701, -12.427], [-5.279, -0.249, -12.322], [-1.336, 0.607, -10.692], [-2.488, 2.999, -10.54], [-1.282, 5.223, -10.523], [-3.65, 0.893, -10.492], [-5.211, -1.762, -10.479], [-4.983, 2.913, -10.506], [-2.606, -1.566, -10.385], [-1.269, 0.713, -8.51], [-2.515, 2.917, -8.498], [-5.031, 2.909, -8.483], [-1.255, 5.085, -8.452], [-5.045, -1.46, -8.453], [-3.792, 0.723, -8.446], [-2.527, -1.463, -8.413], [-2.518, 1.455, -8.009], [-5.044, -2.92, -8.001], [-1.262, 3.63, -7.985], [-1.264, -0.727, -7.986], [-5.041, 1.46, -7.979], [-3.79, -0.731, -7.97], [-3.775, 3.622, -7.971], [-2.508, 1.457, -6.424], [-1.264, 3.642, -6.417], [-5.038, -2.915, -6.424], [-3.785, -0.724, -6.412], [-3.775, 3.626, -6.412], [-1.259, -0.722, -6.419], [-5.034, 1.456, -6.415], [-3.779, -2.184, -5.913], [-1.254, 2.185, -5.914], [-2.519, 0.003, -5.912], [-3.773, 2.176, -5.91], [-5.04, 0.004, -5.9], [-6.295, 2.177, -5.906], [-2.521, 4.364, -5.905], [-3.772, -2.18, -4.368], [-3.774, 2.183, -4.366], [-1.257, 2.18, -4.368], [-2.517, 0.004, -4.367], [-5.034, -0.0, -4.36], [-6.294, 2.183, -4.363], [-2.515, 4.364, -4.365], [-5.033, -1.456, -3.852], [-1.258, 5.09, -3.852], [-3.776, 0.73, -3.849], [-5.036, 2.908, -3.851], [-1.257, 0.728, -3.851], [-2.514, 2.909, -3.852], [-2.513, -1.451, -3.852], [-5.036, -1.454, -2.313], [-1.259, 5.088, -2.313], [-3.777, 0.727, -2.313], [-5.036, 2.907, -2.313], [-1.259, 0.727, -2.313], [-2.518, 2.907, -2.313], [-2.518, -1.454, -2.313], [-3.777, -0.727, -1.799], [-5.036, 1.454, -1.799], [-2.518, 1.454, -1.799], [-3.777, 3.634, -1.799], [-5.036, -2.907, -1.799], [-1.259, 3.634, -1.799], [-1.259, -0.727, -1.799], [-3.777, -0.727, -0.257], [-5.036, 1.454, -0.257], [-2.518, 1.454, -0.257], [-3.777, 3.634, -0.257], [-5.036, -2.907, -0.257], [-1.259, 3.634, -0.257], [-1.259, -0.727, -0.257], [-2.518, 0.0, 0.257], [-3.777, 2.18, 0.257], [-1.259, 2.18, 0.257], [-2.518, 4.361, 0.257], [-3.777, -2.18, 0.257], [-5.036, 0.0, 0.257], [-1.259, 6.541, 0.257], [-2.518, 0.0, 1.799], [-3.777, 2.18, 1.799], [-1.259, 2.18, 1.799], [-2.518, 4.361, 1.799], [-3.777, -2.18, 1.799], [-5.036, 0.0, 1.799], [-1.259, 6.541, 1.799], [-1.259, 0.727, 2.313], [-2.518, 2.907, 2.313], [-5.036, -1.454, 2.313], [-1.259, 5.088, 2.313], [-2.518, -1.454, 2.313], [-3.777, 0.727, 2.313], [-5.036, 2.907, 2.313], [-1.26, 0.72, 3.851], [-2.519, 2.902, 3.853], [-5.038, -1.458, 3.851], [-1.258, 5.087, 3.851], [-2.519, -1.464, 3.852], [-3.774, 0.717, 3.849], [-5.036, 2.906, 3.855], [-3.781, -0.739, 4.362], [-2.52, 1.45, 4.362], [-1.263, 3.634, 4.364], [-5.039, -2.908, 4.364], [-1.26, -0.739, 4.358], [-3.774, 3.626, 4.372], [-5.027, 1.45, 4.36], [-3.783, -0.734, 5.905], [-2.52, 1.453, 5.904], [-1.259, -0.741, 5.9], [-5.038, -2.91, 5.909], [-1.262, 3.636, 5.919], [-3.771, 3.631, 5.929], [-5.031, 1.453, 5.91], [-2.519, -0.008, 6.363], [-5.039, -4.367, 6.383], [-5.036, 0.002, 6.423], [-1.266, 2.18, 6.413], [-3.773, -2.19, 6.416], [-3.774, 2.181, 6.432], [-2.516, 4.354, 6.445], [-2.52, 0.0, 7.908], [-1.262, 6.544, 7.94], [-1.272, 2.183, 7.982], [-5.031, 0.008, 8.013], [-3.79, -2.172, 8.029], [-3.778, 2.184, 8.062], [-2.514, 4.377, 8.107], [-1.272, 0.711, 8.392], [-3.744, 0.712, 8.43], [-5.055, -1.454, 8.445], [-2.53, -1.408, 8.463], [-1.236, 5.131, 8.476], [-5.072, 2.891, 8.481], [-2.513, 2.903, 8.542], [-2.514, 0.095, 10.006], [-6.014, 1.953, 10.125], [-4.78, -1.938, 10.271], [-2.086, 2.412, 10.617], [-4.63, 0.212, 10.907], [-1.401, -1.068, 11.595], [-3.819, -3.264, 11.846], [-2.847, 0.729, 12.564], [-2.909, 3.427, 12.616], [-5.35, -1.497, 12.684], [-5.606, 1.19, 12.768], [-3.219, -1.363, 13.706], [-0.754, 0.777, 13.702], [-1.345, 4.013, 14.408], [-3.85, 1.863, 14.327], [-2.373, 0.152, 15.388], [-4.897, -2.037, 15.376], [-3.472, 3.936, 15.41], [-5.976, 1.771, 15.421], [-4.499, 0.061, 16.429], [-1.983, 2.226, 16.449], [-1.356, -1.042, 17.089], [-3.869, -3.22, 17.088], [-2.854, 0.667, 18.118], [-5.328, -1.502, 18.094], [-3.008, 3.418, 18.148], [-5.528, 1.236, 18.148], [-3.216, -1.432, 19.192], [-0.711, 0.77, 19.136], [-1.348, 4.009, 19.815], [-3.889, 1.907, 19.826], [-2.398, 0.208, 20.768], [-4.85, -2.129, 20.855], [-3.434, 3.956, 20.941], [-6.03, 1.752, 20.86], [-4.554, 0.007, 21.745], [-1.864, 2.192, 21.955], [-1.532, -0.851, 22.619], [-3.792, -3.27, 22.713]]}, "structure_relaxed_in_r2scan": {"lattice_angstrom": [[-1.259, 6.541, 0.0], [-5.035, -4.361, 0.0], [0.18, -1.06, 36.012]], "species": ["Ni", "Ni", "Ni", "Ni", "Ni", "Ni", "Ge", "Ge", "Ge", "Ni", "Ge", "C", "C", "C", "C", "C", "C", "C", "C", "C", "C", "C", "C", "C", "C", "C", "C", "C", "C", "C", "C", "C", "C", "C", "C", "C", "C", "C", "C", "C", "C", "C", "C", "C", "C", "C", "C", "C", "C", "C", "C", "C", "C", "C", "C", "C", "C", "C", "C", "C", "C", "C", "C", "C", "C", "C", "C", "C", "C", "C", "C", "C", "C", "C", "C", "C", "C", "C", "C", "C", "C", "C", "C", "C", "C", "C", "C", "C", "C", "C", "C", "C", "C", "C", "C", "C", "C", "C", "C", "C", "C", "C", "C", "C", "C", "C", "C", "C", "C", "C", "C", "C", "C", "C", "C", "C", "C", "C", "C", "C", "C", "C", "C", "C", "C", "C", "C", "C", "C", "C", "C", "C", "C", "C", "C", "C", "C", "Ni", "Ni", "Ni", "Ge", "Ge", "Ge", "Ge", "Ni", "Ni", "Ni", "Ni", "Ge", "Ge", "Ge", "Ge", "Ni", "Ni", "Ni", "Ni", "Ge", "Ge", "Ge", "Ge", "Ni", "Ni", "Ni", "Ni", "Ge", "Ge", "Ge", "Ge", "Ni", "Ni", "Ni", "Ni", "Ge", "Ge", "Ge", "Ge"], "cartesian_positions_angstrom": [[-3.175, 1.819, -12.575], [-5.832, 2.143, -12.571], [-2.966, 4.607, -12.461], [-5.377, -0.369, -12.326], [-1.352, 0.577, -10.721], [-2.477, 2.988, -10.554], [-1.277, 5.208, -10.501], [-3.657, 0.884, -10.476], [-5.218, -1.762, -10.429], [-4.984, 2.949, -10.547], [-2.57, -1.579, -10.354], [-1.268, 0.708, -8.498], [-2.512, 2.917, -8.498], [-5.029, 2.912, -8.481], [-1.248, 5.084, -8.447], [-5.043, -1.458, -8.444], [-3.784, 0.724, -8.444], [-2.518, -1.461, -8.408], [-2.515, 1.454, -8.017], [-5.04, -2.919, -8.008], [-1.261, 3.631, -7.984], [-1.256, -0.73, -7.986], [-5.035, 1.46, -7.988], [-3.782, -0.731, -7.97], [-3.776, 3.627, -7.973], [-2.516, 1.452, -6.43], [-1.263, 3.632, -6.421], [-5.041, -2.917, -6.427], [-3.782, -0.728, -6.415], [-3.78, 3.626, -6.416], [-1.257, -0.726, -6.419], [-5.037, 1.453, -6.419], [-3.782, -2.186, -5.915], [-1.26, 2.177, -5.918], [-2.519, -0.001, -5.914], [-3.778, 2.175, -5.912], [-5.038, -0.003, -5.908], [-6.295, 2.177, -5.908], [-2.52, 4.357, -5.912], [-3.778, -2.182, -4.368], [-3.777, 2.179, -4.368], [-1.261, 2.177, -4.369], [-2.518, 0.001, -4.367], [-5.035, 0.001, -4.364], [-6.295, 2.179, -4.364], [-2.517, 4.36, -4.368], [-5.037, -1.456, -3.857], [-1.259, 5.086, -3.853], [-3.776, 0.728, -3.854], [-5.036, 2.906, -3.855], [-1.259, 0.725, -3.854], [-2.518, 2.905, -3.855], [-2.517, -1.455, -3.857], [-5.036, -1.454, -2.313], [-1.259, 5.088, -2.313], [-3.777, 0.727, -2.313], [-5.036, 2.907, -2.313], [-1.259, 0.727, -2.313], [-2.518, 2.907, -2.313], [-2.518, -1.454, -2.313], [-3.777, -0.727, -1.799], [-5.036, 1.454, -1.799], [-2.518, 1.454, -1.799], [-3.777, 3.634, -1.799], [-5.036, -2.907, -1.799], [-1.259, 3.634, -1.799], [-1.259, -0.727, -1.799], [-3.777, -0.727, -0.257], [-5.036, 1.454, -0.257], [-2.518, 1.454, -0.257], [-3.777, 3.634, -0.257], [-5.036, -2.907, -0.257], [-1.259, 3.634, -0.257], [-1.259, -0.727, -0.257], [-2.518, 0.0, 0.257], [-3.777, 2.18, 0.257], [-1.259, 2.18, 0.257], [-2.518, 4.361, 0.257], [-3.777, -2.18, 0.257], [-5.036, 0.0, 0.257], [-1.259, 6.541, 0.257], [-2.518, 0.0, 1.799], [-3.777, 2.18, 1.799], [-1.259, 2.18, 1.799], [-2.518, 4.361, 1.799], [-3.777, -2.18, 1.799], [-5.036, 0.0, 1.799], [-1.259, 6.541, 1.799], [-1.259, 0.727, 2.313], [-2.518, 2.907, 2.313], [-5.036, -1.454, 2.313], [-1.259, 5.088, 2.313], [-2.518, -1.454, 2.313], [-3.777, 0.727, 2.313], [-5.036, 2.907, 2.313], [-1.258, 0.724, 3.857], [-2.515, 2.906, 3.856], [-5.036, -1.456, 3.854], [-1.254, 5.083, 3.855], [-2.517, -1.459, 3.857], [-3.776, 0.724, 3.855], [-5.03, 2.906, 3.858], [-3.78, -0.734, 4.363], [-2.519, 1.455, 4.363], [-1.258, 3.633, 4.371], [-5.032, -2.908, 4.365], [-1.254, -0.737, 4.36], [-3.771, 3.629, 4.374], [-5.031, 1.453, 4.369], [-3.773, -0.735, 5.907], [-2.516, 1.454, 5.905], [-1.252, -0.732, 5.904], [-5.027, -2.905, 5.913], [-1.258, 3.634, 5.928], [-3.766, 3.629, 5.937], [-5.03, 1.452, 5.922], [-2.514, -0.006, 6.366], [-5.034, -4.358, 6.397], [-5.029, -0.004, 6.428], [-1.261, 2.177, 6.419], [-3.762, -2.186, 6.427], [-3.77, 2.175, 6.441], [-2.511, 4.364, 6.446], [-2.507, -0.006, 7.901], [-1.26, 6.543, 7.959], [-1.26, 2.18, 7.985], [-5.02, -0.005, 8.018], [-3.762, -2.181, 8.036], [-3.765, 2.171, 8.068], [-2.501, 4.373, 8.101], [-1.27, 0.716, 8.408], [-3.737, 0.703, 8.44], [-5.04, -1.465, 8.459], [-2.513, -1.417, 8.458], [-1.222, 5.117, 8.475], [-5.052, 2.884, 8.478], [-2.5, 2.899, 8.534], [-2.497, 0.086, 10.024], [-5.998, 1.972, 10.119], [-4.723, -1.894, 10.297], [-2.01, 2.383, 10.585], [-4.615, 0.268, 10.9], [-1.363, -1.082, 11.594], [-3.753, -3.262, 11.808], [-2.823, 0.696, 12.671], [-2.846, 3.399, 12.648], [-5.283, -1.474, 12.772], [-5.546, 1.212, 12.846], [-3.154, -1.395, 13.701], [-0.698, 0.792, 13.709], [-1.311, 4.03, 14.451], [-3.802, 1.888, 14.375], [-2.318, 0.143, 15.424], [-4.849, -2.033, 15.43], [-3.435, 3.952, 15.472], [-5.939, 1.785, 15.477], [-4.446, 0.061, 16.476], [-1.946, 2.215, 16.496], [-1.313, -1.038, 17.144], [-3.825, -3.214, 17.146], [-2.814, 0.678, 18.196], [-5.305, -1.498, 18.136], [-2.951, 3.412, 18.214], [-5.47, 1.23, 18.204], [-3.192, -1.421, 19.254], [-0.655, 0.772, 19.193], [-1.298, 4.023, 19.873], [-3.835, 1.915, 19.895], [-2.338, 0.215, 20.844], [-4.815, -2.137, 20.946], [-3.403, 3.97, 20.99], [-5.97, 1.757, 20.928], [-4.502, -0.002, 21.838], [-1.841, 2.233, 22.019], [-1.475, -0.859, 22.704], [-3.771, -3.283, 22.817]]}}], "notes_on_the_results": {"notes": ["the search could add or remove atoms at the chemical potentials given, as if from a reservoir, and the interface energy includes what that gained; had the two crystals been their only source, with pure elements left over, the same cells would give 3.79 J/m², or less if those elements reacted in turn"]}, "run_times": ["structure search with the learned potential PET-MAD (176 atoms): 1,120 s on 16 vCPUs (AMD EPYC).", "r²SCAN relaxation in our DFT code (176 atoms): 294 s on 16 vCPUs (AMD EPYC).", "r²SCAN single point in our DFT code (176 atoms): 1,020 s on 16 vCPUs (AMD EPYC)."]}